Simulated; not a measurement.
{"property": "capture of carriers at a defect's level", "host": "wurtzite AlN", "formula": "AlN", "space_group": "P6_3mc", "defect": "Si on a site of Al next to an interstitial N", "symbol": "Si_Al–N_i", "level": "(0/-1)", "series": ["Capture at the levels of Si_Al–N_i in wurtzite AlN", "Capture at the (0/-1) level of Si_Al in wurtzite AlN, alone and with a neighbouring defect", "Capture at the (0/-1) level of N_i in wurtzite AlN, alone and with a neighbouring defect"], "method": "Every value is calculated by DFT, and not measured, in our plane-wave PAW DFT code. Each is under its method's name: the screened hybrid HSE06; DD-r²SCAN, which is r²SCAN with a share of 1/ε∞ = 0.236 of unscreened exact exchange; the middle-range hybrid HISS; or plain r²SCAN, whose gap is too narrow. The cell has 160 sites, on r²SCAN's lattice, with one mean-value k-point and smooth cutoffs centred on 480 eV (HSE06 and HISS) and 510 eV (DD-r²SCAN and r²SCAN). Each charge's start came from a search of many sites, shapes and spins in r²SCAN and HSE06, on an earlier build. HSE06 relaxed those starts. To find two states that a downhill path joins, one charge's structure is then given the other charge and relaxed. Each method relaxed both states at those spins, and followed each along the line through the minima, with closed shells kept unpolarised. Lower electronic states were searched for at both minima's structures, and not at the other points. The points take a looser SCF tolerance than the default, which moved a test's energy by under 0.2 meV. Where the carrier leaves its orbital on the defect, the difference of the two curves is extended as a straight line. Levels have Kumagai and Oba's correction (Phys. Rev. B 89, 195205), and count from that method's own band edges. The ions beyond the cell are added, as a second vibration that a point charge displaces, to the relaxation energies, Huang–Rhys factors, light, barriers and cross-sections. Cross-sections follow Alkauskas, Yan and Van de Walle (Phys. Rev. B 90, 075202), on each method's anharmonic curves. All take HSE06's electron–phonon coupling with the bands within 26 meV of the edge, uncorrected for the cell's charge, and a point charge's Sommerfeld factor at HSE06's harmonic mean mass. That analysis is by our own code. There is no spin–orbit coupling, dispersion term, vibrational entropy or narrowing of the gap by vibrations.", "lab_check": {"result": "This kind missed most of the marks that were set before it was compared with measurements. Only its levels passed. The figures are HSE06's, mostly for Si, Ge and GaN, and no gate oxide or silicon nitride was checked.", "levels": "Passed in HSE06 and DD-r²SCAN, and missed in the other two. 55 of 57 were found, and missed by 0.13 eV on average (10% of the gap), and by up to 0.67. DD-r²SCAN's missed by 0.13, HISS's by 0.18 and r²SCAN's by 0.28. Differences within a host missed by 0.14 eV, which is 90% of their mean size, though those over 0.2 eV had the right sign in 93% of pairs. The only three in oxides (Ga₂O₃ and ZnO) were all about 0.4 eV too shallow (34 to 71% of their depth). HSE06's gaps of GaN and AlN are 8% too narrow, and the other hybrids' 5 to 16% too wide. Oxides' gaps may be further off.", "relaxation_energies": "Missed. 20 were too large by 0.17 eV on average (53% of the measured mean), as an offset and not a factor, and the other hybrids' were larger still. In GaN about 0.07 eV of that comes from how the measured ones are defined. Changes within a host were good to 28%, and those over 0.1 eV had the right sign in 96% of pairs. Ten phonon energies were 37% too low, largely as they leave out the ions beyond the cell.", "light": "Missed. All 16 energies were too low, by 0.45 eV on average (17%; DD-r²SCAN's missed by 12% and HISS's by 11%) and by up to 1.3 in ZnO, though changes over 0.2 eV within a host all had the right sign. Ten widths in GaN were within 11% on average, but their order was unreliable.", "cross_sections": "Missed badly. 30 of 44 got a value. The 16 that release under three times their relaxation energy were off by a median factor of 10, and by up to 10⁵. The other 14 were off by a median factor of about 6,000, and by up to 10¹⁰ or more, nearly all too low, as were all 7 at attractive centres.", "barriers": "Missed. The cross-sections' own had a value for only 11, which missed by 0.02 eV on average, or as much as their size. Of the 16 classical barriers on the curves, 8 were under 0.1 eV, and the rest were 0.12 to 2.3 eV. So a high barrier or a small cross-section here doesn't show that the real capture is slow."}, "known_error": "A random sample, of 69 levels of 25 defects, was repeated in HSE06 in a cell about twice as large, at one k-point. In gaps over 2 eV the levels moved by 0.3% of the gap on average, the relaxation energies by 1.5% of their mean and the barriers by 5% of theirs. In narrower gaps those were 1.3%, 7% and 27%, the last mostly in a few cases. Cross-sections typically moved under twofold, but at worst by over 10⁵ (in Ge). By the later, fuller set of those repeats, about one in nine distances between the minima, and one in seven Huang–Rhys factors, moved by 10% or more. Searching 26 crossings in all coordinates changed their barriers by about 20% of their mean, and lowered 5 by over 0.1 eV. In a small cell, VASP's HSE06 repeated 172 sums of the two relaxation energies to 0.3% of their mean in the wider gaps, and to 0.5% in the narrower. In one more it ended in another electronic state, and was 55% higher. A barrier that rests on an extended curve is rough. Searching 61 defects again, with three times the random moves, found a lower state at 7 of their 183 stable charges (4%).", "definitions": "Q is the mass-weighted distance along the straight line from the higher charge's minimum (x = 0) to the lower's (x = 1). A charge's relaxation energy is its energy at the other's structure above its own minimum. Its phonon energy is from the cell's curvature along Q about that minimum, and its Huang–Rhys factor counts the phonons in its relaxation. A barrier on the curves is the least classical energy at which the two states meet, with the carrier at its band's edge. Tunnelling or a crossing off the line can make a real activation energy far lower, and a repulsive centre's field adds to it. Marcus's is (released − λ)²/4λ, for the mean relaxation energy λ, where the two are within twofold. A capture is inverted if it releases more than the final charge's relaxation energy. Light's energies are vertical ones, between the level and that band's edge. They're given where they lie in the gap and both charges keep the carrier on the defect, and don't show that it glows. A width is at half height, for a Gaussian. It takes one vibration along the line for all those in the cell, and so is narrower than they would give wherever soft and stiff ones both take part. A cross-section is for direct capture by many phonons alone, into one final structure, and is the coefficient over √(3kT/m), with the density-of-states mass. It leaves out capture through excited or hydrogen-like states, other vibrations, Auger capture and light, so a real one can be far larger. The carrier is taken to be in its band, though many oxides trap holes by themselves. A host's atom between the sites, with an empty site beside it, has sometimes just swung aside by about 1 Å, with its bonds whole. A small v is a vacancy.", "notes_with_values_in_HSE06_unless_they_name_another_method": ["Some of these results are doubtful; see the notes after them."], "band_gap_eV": {"HSE06": 5.59, "DD-r²SCAN": 6.65, "HISS": 6.62, "r²SCAN": 4.91}, "level_above_valence_band_eV": {"HSE06": 5.4, "DD-r²SCAN": 5.91, "HISS": 6.02, "r²SCAN": 4.74}, "distance_between_the_minima_u½Å": {"HSE06": 1.87, "DD-r²SCAN": 1.88, "HISS": 1.9, "r²SCAN": 1.87}, "longest_move_of_an_atom_Å": {"HSE06": 0.18, "DD-r²SCAN": 0.18, "HISS": 0.18, "r²SCAN": 0.18}, "part_of_each_relaxation_energy_from_ions_beyond_the_cell_eV": 0.2, "states": [{"charge": 0, "net_spin_μB": 0, "structure_in_HSE06": "One Si lies 0.34 Å from a 4-fold site of Al, with 4 N at 1.65 to 1.77 Å. One N lies 0.94 Å from a 4-fold site of N, with 1 N at 1.45 Å, 1 Si at 1.65 Å and 3 Al at 2.03 to 2.15 Å. Those two atoms are 1.65 Å apart.", "relaxation_energy_eV": {"HSE06": 1.51, "DD-r²SCAN": 1.62, "HISS": 1.65, "r²SCAN": 1.51}, "phonon_energy_meV": {"HSE06": 57, "DD-r²SCAN": 59, "HISS": 59, "r²SCAN": 57}, "Huang_Rhys_factor": {"HSE06": 25.0, "DD-r²SCAN": 26.0, "HISS": 27.0, "r²SCAN": 25.0}}, {"charge": -1, "net_spin_μB": 1, "structure_in_HSE06": "One N lies between the sites, with 1 N at 1.47 Å, 1 Si at 1.71 Å and 3 Al at 2.00 to 2.22 Å. One Si lies 0.52 Å from a 4-fold site of Al, with 4 N at 1.71 to 1.85 Å. Those two atoms are 1.71 Å apart.", "relaxation_is_a_rough_one_from_an_extended_curve_in": "HSE06, DD-r²SCAN, HISS and r²SCAN", "relaxation_energy_eV": {"HSE06": 1.21, "DD-r²SCAN": 1.42, "HISS": 1.43, "r²SCAN": 1.22}, "phonon_energy_meV": {"HSE06": 56, "DD-r²SCAN": 59, "HISS": 58, "r²SCAN": 56}, "Huang_Rhys_factor": {"HSE06": 20.0, "DD-r²SCAN": 23.0, "HISS": 23.0, "r²SCAN": 20.0}}], "electron_capture": {"reaction": "Si_Al–N_i(0) + e⁻ → Si_Al–N_i(-1)", "centre": "neutral", "energy_released_eV": {"HSE06": 0.19, "DD-r²SCAN": 0.74, "HISS": 0.6, "r²SCAN": 0.17}, "Marcus's_barrier_eV": {"HSE06": 0.25, "DD-r²SCAN": 0.1, "HISS": 0.15, "r²SCAN": 0.26}, "absorbed_light_that_frees_the_carrier_eV": {"HSE06": 1.71, "DD-r²SCAN": 2.36, "HISS": 2.25, "r²SCAN": 1.67}, "direct_multiphonon_cross_section_at_300_K_cm²": {"HSE06": 1.2e-17, "DD-r²SCAN": 6.9e-15, "HISS": 1.2e-15, "r²SCAN": 7.2e-18}, "its_range_among_the_hybrids_in_decades": 2.8, "in_HSE06": {"coupling_eV_per_u½Å": 0.21, "coupling_taken_at": "Si_Al–N_i(-1)", "Sommerfeld_factor_at_300_K": 1.0, "coefficient_at_300_K_cm³_per_s": 2.5e-10, "cross_section_cm²": {"150 K": 5.6e-19, "450 K": 8.5e-17}, "its_activation_energy_near_300_K_eV": 0.13}}, "hole_capture": {"reaction": "Si_Al–N_i(-1) + h⁺ → Si_Al–N_i(0)", "centre": "attractive", "energy_released_eV": {"HSE06": 5.4, "DD-r²SCAN": 5.91, "HISS": 6.02, "r²SCAN": 4.74}, "barrier_rests_on_an_extended_curve_in": "r²SCAN", "barrier_on_the_curves_eV": {"HSE06": "over 2.5", "DD-r²SCAN": "over 2.5", "HISS": "over 2.5", "r²SCAN": "over 2.5"}, "Marcus's_barrier_eV": {"HSE06": "over 2.5", "DD-r²SCAN": "over 2.5", "HISS": "over 2.5", "r²SCAN": 2.1}, "emitted_light_eV": {"HSE06": 3.89, "DD-r²SCAN": 4.29, "HISS": 4.37, "r²SCAN": 3.23}, "its_width_at_0_K_eV": {"HSE06": 0.72, "DD-r²SCAN": 0.75, "HISS": 0.76, "r²SCAN": 0.71}, "doubts_on_the_cross_section": "In HSE06 the capture releases over three times its relaxation energy, where one vibration gives far too little, and other routes usually take over. An attractive centre often captures much faster through its hydrogen-like states.", "direct_multiphonon_cross_section_at_300_K_cm²": {"HSE06": "under 1e-24", "DD-r²SCAN": "under 1e-24", "HISS": "under 1e-24", "r²SCAN": "under 1e-24"}, "in_HSE06": {"coupling_eV_per_u½Å": 0.029, "coupling_taken_at": "Si_Al–N_i(-1)", "Sommerfeld_factor_at_300_K": 16.0}}, "agreement_between_methods": {"the_level_lies": {"in the gap's upper half": "HSE06, DD-r²SCAN, HISS and r²SCAN"}, "the_lower_barrier_on_the_curves_is": {"the electron's": "HSE06, DD-r²SCAN, HISS and r²SCAN"}, "the_electron's_capture_is": {"not inverted": "HSE06, DD-r²SCAN, HISS and r²SCAN"}, "the_hole's_capture_is": {"inverted": "HSE06, DD-r²SCAN, HISS and r²SCAN"}, "range_of_λ_among_the_hybrids_as_percent_of_its_mean": 12}, "atoms_in_HSE06": {"orbital_that_takes_the_carrier": "By Löwdin's projections at x = 0.5 and one k-point, which can make like atoms differ, it has 25% on Si1 (mostly p), 9% on Al4 (mostly p), 8% on Al5 (mostly p), 8% on N3 (mostly p), 7% on N4 (mostly p) and 6% on N5 (mostly p), and 6% on the half of the atoms that is furthest from the defect.", "bonds_and_near_distances_that_change_most_Å_from_0_to_-1": ["Al2–N1 2.100 → 2.224", "N5–Al1 2.026 → 1.944", "N5–Si1 1.768 → 1.849", "Al6–N3 1.949 → 1.886", "Al5–N7 1.866 → 1.928", "Al4–N6 1.854 → 1.915"], "columns": "atom | place at x = 0, in Å from the defect's middle | move to x = 1, in Å | moments at x = 0 and 1, in μB | Bader charges likewise", "nearest_atoms": ["N1 | -0.72 -0.41 0.03 | 0.13 0.00 0.04 | 0.00 0.00 | -1.69 -1.63", "Si1 | 0.72 0.41 -0.03 | 0.15 0.07 0.06 | 0.00 0.27 | 3.13 2.52", "N2 | -1.52 -0.91 -1.07 | 0.07 0.08 0.03 | 0.00 0.00 | -1.64 -1.69", "N3 | 2.01 -0.54 -0.76 | 0.02 -0.09 -0.08 | 0.00 0.08 | -2.47 -2.50", "N4 | 0.56 2.01 -0.76 | -0.08 0.03 -0.07 | 0.00 0.08 | -2.47 -2.49", "N5 | 0.70 0.39 1.74 | -0.04 -0.03 0.12 | 0.00 0.07 | -2.44 -2.44", "Al1 | -1.04 -0.61 2.02 | 0.02 0.01 0.00 | 0.00 0.01 | 2.50 2.50", "Al2 | -2.70 0.23 -0.20 | 0.01 0.01 -0.01 | 0.00 0.00 | 2.50 2.50", "Al3 | -1.15 -2.50 -0.21 | 0.04 0.06 0.01 | 0.00 0.00 | 2.50 2.50", "Al4 | 3.64 0.29 -0.19 | -0.10 0.03 0.02 | 0.00 0.10 | 2.48 2.47", "Al5 | 2.09 3.00 -0.20 | -0.03 -0.11 0.02 | 0.00 0.09 | 2.48 2.47", "Al6 | 1.98 -2.40 -0.20 | 0.00 -0.01 -0.02 | 0.00 0.01 | 2.48 2.48", "N6 | 5.11 -0.64 -0.81 | -0.03 0.02 0.02 | 0.00 0.00 | -2.49 -2.48", "N7 | 2.04 4.76 -0.82 | -0.01 -0.04 0.02 | 0.00 0.00 | -2.48 -2.48"]}, "curves_in_HSE06": {"columns": "x | Q in u½Å | the cell's energy in eV above its own minimum, of Si_Al–N_i(0) | of Si_Al–N_i(-1). Brackets mark a point that the curve leaves out, as one charge's electrons are changing their state there or before it, and a dash one that wasn't obtained.", "points": ["-1.39 | -2.61 | 2.598 | –", "-1.02 | -1.91 | 1.399 | –", "-0.67 | -1.25 | 0.600 | –", "-0.32 | -0.61 | 0.141 | (1.096)", "0.00 | 0.00 | 0.000 | (0.886)", "0.25 | 0.47 | 0.084 | 0.604", "0.50 | 0.94 | 0.333 | 0.296", "0.75 | 1.41 | 0.745 | 0.078", "1.00 | 1.87 | 1.315 | 0.000", "1.34 | 2.51 | 2.321 | 0.154", "1.66 | 3.11 | 3.527 | 0.607", "2.00 | 3.75 | 5.002 | 1.401", "2.36 | 4.42 | 6.741 | 2.597"]}, "host_crystal": {"primitive_cell_Å": ["3.1071 0.0000 0.0000", "-1.5536 2.6908 0.0000", "0.0000 0.0000 4.9789"], "supercell_matrix": [[-4, 0, 0], [1, -2, 2], [2, 5, 0]], "nearest_image_Å": 12.4, "means_over_directions_in_r²SCAN": {"optical_permittivity": 4.24, "static_permittivity": 8.23, "mean_longitudinal_optical_phonon_meV": 113}, "masses_of_one_band_and_valley_in_HSE06": {"electron": {"density_of_states": 0.3, "harmonic_mean": 0.3}, "hole": {"density_of_states": 1.6, "harmonic_mean": 0.64}}}, "notes_on_the_results": {"notes_with_values_in_HSE06_unless_they_name_another_method": ["Si_Al–N_i(-1) is never the lowest charge (a negative U), by at least 0.79 eV: 0 and -2 are equal at 4.62 eV from the valence band's edge."]}, "run_times": ["HSE06 relaxation and search for lower electronic states in our DFT code, 3 runs (161 atoms): 16 to 19 s each on one H100.", "HSE06 in our DFT code: both charges' relaxations, the points of both curves, and the searches for lower electronic states (161 atoms): 100 s on one H100.", "HSE06 relaxation of the perfect supercell, and band edges in the primitive cell, in our DFT code (160 atoms): 16 s on one H200.", "HSE06 electron–phonon couplings with the band edges in our DFT code (161 atoms): 57 s on one H100.", "DD-r²SCAN in our DFT code: both charges' relaxations, the points of both curves, and the searches for lower electronic states (161 atoms): 158 s on one H100.", "DD-r²SCAN relaxation of the perfect supercell, and band edges in the primitive cell, in our DFT code (160 atoms): 17 s on one H200.", "HISS in our DFT code: both charges' relaxations, the points of both curves, and the searches for lower electronic states (161 atoms): 131 s on one H100.", "HISS relaxation of the perfect supercell, and band edges in the primitive cell, in our DFT code (160 atoms): 34 s on one H200.", "r²SCAN in our DFT code: both charges' relaxations, the points of both curves, and the searches for lower electronic states (161 atoms): 401 s on 32 vCPUs (Intel Xeon 6975P-C).", "r²SCAN relaxation of the perfect supercell, and band edges in the primitive cell, in our DFT code (160 atoms): 12 s on one H200."]}